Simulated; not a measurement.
{"formula": "Na3AsS3", "space_group": "P2_13", "property": "Raman spectrum", "method": {"name": "harmonic modes at Γ, from force constants, Born charges and Raman tensors by perturbation theory in r²SCAN, with Placzek's formula for a powder's areas at 532 nm and 300 K, off resonance", "program": "The DFT code, with our own scripts for the modes, their symmetries and their areas", "known_error": "In our tests on 40 insulators, half of 110 measured Raman lines were met within 1.4%, and nine in ten within 7%; the line of largest area was the one that is measured strongest in 8 of 10 crystals (whose spectra we took from memory), and no efficiency was set against a measured one."}, "notes": ["Strongest means of largest area. Widths aren't calculated, and a narrow line may stand taller.", "Only a few kinds of bond are examined in naming a mode's motion, so it may also stretch others.", "Polar modes are given at their transverse frequencies, with only the Raman area that is scattered within about 15 cm⁻¹ of those. Their longitudinal and oblique waves scatter at other frequencies, and are left out of the lines, the total and the shares.", "Stability away from Γ wasn't calculated.", "The remaining notes are on the crystal's structure and ground state.", "The gap in r²SCAN is typically 20 to 30% too narrow, by our tests."], "caution": "Some of these results are doubtful; see the notes after them.", "structure": {"cell": {"a": 8.533}, "sites": [["Na", "4a", 0.0814, 0.0814, 0.0814], ["Na", "4a", 0.3115, 0.3115, 0.3115], ["Na", "4a", 0.8183, 0.8183, 0.8183], ["As", "4a", 0.5278, 0.5278, 0.5278], ["S", "12b", 0.0016, 0.2245, 0.3948]], "relaxed_in": "r²SCAN", "starting_structure": "a measured one from the Crystallography Open Database"}, "values": {"lines_allowed_by_symmetry": 34, "strongest_line_cm-1": 364, "strongest_line_percent_of_area": 44, "strongest_line_efficiency_1e-9_per_cm_per_sr": 1200, "total_efficiency_1e-9_per_cm_per_sr": 2700, "lines": [{"frequency_cm-1": 68, "symmetry": "E", "area_percent_of_strongest": 3, "kinetic_energy_and_motion": "As 47%, S 33%, Na 20%; shifts AsS₃ groups"}, {"frequency_cm-1": 72, "symmetry": "T", "area_percent_of_strongest": "<1", "kinetic_energy_and_motion": "As 46%, S 40%; shifts AsS₃ groups"}, {"frequency_cm-1": 78, "symmetry": "T", "area_percent_of_strongest": 3, "kinetic_energy_and_motion": "As 47%, S 39%"}, {"frequency_cm-1": 80, "symmetry": "A", "area_percent_of_strongest": 2, "kinetic_energy_and_motion": "Na 42%, S 37%, As 21%"}, {"frequency_cm-1": 86, "symmetry": "E", "area_percent_of_strongest": 5, "kinetic_energy_and_motion": "Na 56%, S 41%"}, {"frequency_cm-1": 86, "symmetry": "T", "area_percent_of_strongest": "<1", "kinetic_energy_and_motion": "Na 52%, S 34%"}, {"frequency_cm-1": 97, "symmetry": "A", "area_percent_of_strongest": 13, "kinetic_energy_and_motion": "Na 39%, S 35%, As 25%"}, {"frequency_cm-1": 99, "symmetry": "T", "area_percent_of_strongest": 3, "kinetic_energy_and_motion": "Na 62%, S 35%"}, {"frequency_cm-1": 100, "symmetry": "T", "area_percent_of_strongest": "<1", "kinetic_energy_and_motion": "Na 91%"}, {"frequency_cm-1": 104, "symmetry": "E", "area_percent_of_strongest": "<1", "kinetic_energy_and_motion": "Na 76%"}, {"frequency_cm-1": 107, "symmetry": "A", "area_percent_of_strongest": "<1", "kinetic_energy_and_motion": "Na 81%"}, {"frequency_cm-1": 108, "symmetry": "T", "area_percent_of_strongest": "<1", "kinetic_energy_and_motion": "Na 73%, S 16%"}, {"frequency_cm-1": 114, "symmetry": "T", "area_percent_of_strongest": "<1", "kinetic_energy_and_motion": "Na 66%, S 32%"}, {"frequency_cm-1": 130, "symmetry": "T", "area_percent_of_strongest": 4, "kinetic_energy_and_motion": "S 51%, Na 31%, As 18%"}, {"frequency_cm-1": 139, "symmetry": "E", "area_percent_of_strongest": 15, "kinetic_energy_and_motion": "S 68%, Na 28%"}, {"frequency_cm-1": 143, "symmetry": "T", "area_percent_of_strongest": 3, "kinetic_energy_and_motion": "Na 63%, S 34%"}, {"frequency_cm-1": 146, "symmetry": "T", "area_percent_of_strongest": 10, "kinetic_energy_and_motion": "S 51%, Na 38%"}, {"frequency_cm-1": 163, "symmetry": "T", "area_percent_of_strongest": 4, "kinetic_energy_and_motion": "Na 59%, S 39%"}, {"frequency_cm-1": 171, "symmetry": "A", "area_percent_of_strongest": "<1", "kinetic_energy_and_motion": "Na 73%, S 26%"}, {"frequency_cm-1": 171, "symmetry": "T", "area_percent_of_strongest": 2, "kinetic_energy_and_motion": "Na 76%, S 22%"}, {"frequency_cm-1": 183, "symmetry": "T", "area_percent_of_strongest": "<1", "kinetic_energy_and_motion": "Na 88%"}, {"frequency_cm-1": 185, "symmetry": "A", "area_percent_of_strongest": "<1", "kinetic_energy_and_motion": "Na 53%, S 36%"}, {"frequency_cm-1": 188, "symmetry": "E", "area_percent_of_strongest": "<1", "kinetic_energy_and_motion": "Na 94%"}, {"frequency_cm-1": 198, "symmetry": "T", "area_percent_of_strongest": 5, "kinetic_energy_and_motion": "Na 79%, S 20%"}, {"frequency_cm-1": 214, "symmetry": "E", "area_percent_of_strongest": 2, "kinetic_energy_and_motion": "S 75%, Na 23%; bends AsS₃ groups"}, {"frequency_cm-1": 219, "symmetry": "T", "area_percent_of_strongest": 1, "kinetic_energy_and_motion": "S 69%, Na 27%; bends AsS₃ groups"}, {"frequency_cm-1": 225, "symmetry": "T", "area_percent_of_strongest": 9, "kinetic_energy_and_motion": "S 84%; bends AsS₃ groups"}, {"frequency_cm-1": 233, "symmetry": "A", "area_percent_of_strongest": 1, "kinetic_energy_and_motion": "S 76%; bends AsS₃ groups"}, {"frequency_cm-1": 236, "symmetry": "T", "area_percent_of_strongest": 16, "kinetic_energy_and_motion": "S 67%, Na 18%; bends AsS₃ groups"}, {"frequency_cm-1": 330, "symmetry": "E", "area_percent_of_strongest": 12, "kinetic_energy_and_motion": "S 63%, As 34%; stretches As–S antisymmetrically"}, {"frequency_cm-1": 337, "symmetry": "T", "area_percent_of_strongest": 4, "kinetic_energy_and_motion": "S 66%, As 32%; stretches As–S antisymmetrically"}, {"frequency_cm-1": 343, "symmetry": "T", "area_percent_of_strongest": 9, "kinetic_energy_and_motion": "S 67%, As 30%; stretches As–S antisymmetrically"}, {"frequency_cm-1": 364, "symmetry": "A", "area_percent_of_strongest": 100, "kinetic_energy_and_motion": "S 78%, As 22%; stretches As–S symmetrically"}, {"frequency_cm-1": 374, "symmetry": "T", "area_percent_of_strongest": "<1", "kinetic_energy_and_motion": "S 77%, As 22%; stretches As–S symmetrically"}], "optical_modes_by_where_symmetry_allows_them": {"Raman": "7A + 7E", "Raman and infrared": "20T"}, "mean_electronic_permittivity": 4.15}, "ground_state": {"method": "r²SCAN", "program": "dft", "energy_above_hull_meV_per_atom": 0, "magnetic_order": "none"}, "notes_on_the_results": {"notes": ["In the vibration at 364 cm⁻¹, with the largest move of an atom taken as 0.1 Å, the first-order changes of length include +0.13 Å for As–S (2.26 Å long) and −0.09 to +0.03 Å for Na–S (2.83 to 3.13 Å long, and changing most at 3.13).", "With a least direct gap of only 2.95 eV in r²SCAN, the Raman strengths are rough, and in our test a gap of 1.2 eV gave ZnO the wrong strongest line. They grow fast as a gap narrows, so any error in the gap shows in them, and a laser of 2.33 eV that is near the real gap, or above it, gives other strengths, by resonance.", "The remaining notes are on the crystal's structure and ground state.", "Learned potentials relaxed some other structures of this formula and put them higher, and DFT didn't calculate them, so one may still be lower."]}, "run_times": {"this_property": ["r²SCAN DFPT Γ-point phonons, permittivity and Born charges with their ground state (28 atoms, 32 k-points, further k-points of its own for the field's response): 88 s on 16 vCPUs (AMD EPYC).", "r²SCAN DFPT Raman tensors and χ⁽²⁾ with their ground state (28 atoms, 3×3×3 k-mesh, further k-points of its own for the field's response): 86 s on 16 vCPUs (AMD EPYC).", "Together these used 46 vCPU-minutes."]}}